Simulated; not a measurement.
{"formula": "Sr2CuAgN", "space_group": "P4/mmm", "property": "Bader charges", "method": {"name": "r²SCAN, with Bader's analysis of the density", "program": "our DFT code", "known_error": "In our tests on over 100 crystals, our DFT code's and VASP's mean charges of an element differed by 0.01 e in the median, and by about 0.3 e at most, in perchlorates, where our DFT code's match a calculation with all the electrons."}, "notes": ["A Bader charge is not an oxidation state: in a salt it's usually smaller, and in an alloy it also counts how the atoms share the space.", "Our own script averages the atoms' charges, and gives any maximum of the density on a bond between two like atoms of a non-metal or metalloid to those atoms.", "Electrons between the atoms, as in an electride, count as an atom's unless the density has a maximum there."], "values": {"mean_charges_e": {"Sr": 1.33, "Cu": 0.11, "Ag": -1.17, "N": -1.61}, "mean_basin_volumes_Å3": {"Sr": 19.5, "Cu": 19.2, "Ag": 34.8, "N": 15.8}}, "structure": {"cell": {"a": 5.384, "c": 3.751}, "sites": [["Sr", "2e", 0, 0.5, 0.5], ["Cu", "1a", 0, 0, 0], ["Ag", "1c", 0.5, 0.5, 0], ["N", "1b", 0, 0, 0.5]], "relaxed_in": "r²SCAN", "starting_structure": "a calculated one from the Alexandria database"}, "ground_state": {"method": "r²SCAN", "program": "our DFT code", "energy_above_hull_meV_per_atom": 104, "magnetic_order": "none"}, "run_times": {"this_property": ["Our DFT code, r²SCAN single point with Bader charges (5 atoms, 784 k-points): 13 s on 4 vCPUs (AMD EPYC)."]}}